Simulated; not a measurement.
{"formula": "AgSnAsS4", "space_group": "Imma", "property": "dielectric response", "method": {"name": "r²SCAN perturbation theory, at 0 K", "program": "dft", "known_error": "In our tests against measurements, in r²SCAN, electronic permittivities over 5, in transition metals' compounds, were typically 16% too high (12 crystals)."}, "notes": ["In our tests on crystals that have gaps under 1.5 eV and no Pb or Bi, the electronic permittivity was up to 40% off.", "The indices and the reflectance, at normal incidence, hold well below the gap and above the vibrations, and the polarisability is by Clausius and Mossotti's relation. A single permittivity is a mean over directions, and the single index and the reflectance follow from the mean electronic permittivity. The principal indices are listed lowest first, and the birefringence is their spread.", "Tensors have x along a and y in the plane of a and b, and a Born tensor is that of the atom at its site's listed position, with a row for each direction of the field. An element's sites are numbered in the structure's order.", "The listed frequencies are harmonic, at Γ and transverse, with each degenerate set given once, and a negative one is imaginary. Stability away from Γ wasn't calculated.", "The values leave out spin–orbit coupling.", "The remaining notes are on the crystal's structure and ground state.", "r²SCAN puts Cu's and Ag's filled d levels too high, so such a compound's gap is typically 0.6 to 1.1 eV too narrow, and can close."], "caution": "Some of these results are doubtful; see the notes after them.", "values": {"static_permittivity": null, "electronic_permittivity": 9.84, "ionic_permittivity": null, "refractive_index": 3.14, "principal_refractive_indices": [3.037, 3.12, 3.251], "birefringence": 0.214, "reflectance_below_the_gap": 0.267, "electronic_polarisability_Å3_per_formula_unit": 27.7, "static_permittivity_tensor": null, "electronic_permittivity_tensor": [[10.6, 0, 0], [0, 9.22, 0], [0, 0, 9.73]], "born_charges_e": [{"site": "Ag", "mean": 0.94, "tensor": [[0.81, 0, 0], [0, 1.07, 0], [0, 0, 0.93]]}, {"site": "Sn", "mean": 4.11, "tensor": [[3.24, 0, 0], [0, 5.04, 2.17], [0, 2.38, 4.06]]}, {"site": "As", "mean": 4.74, "tensor": [[7.01, 0, 1.79], [0, 2.83, 0], [1.64, 0, 4.39]]}, {"site": "S1", "mean": -2.54, "tensor": [[-3.8, 0, 0], [0, -2.23, -0.58], [0, -0.85, -1.58]]}, {"site": "S2", "mean": -2.36, "tensor": [[-1.73, 0, -0.69], [0, -2.24, 0], [-0.41, 0, -3.1]]}], "infrared_active_frequencies_cm-1": [-47, 61, 64, 69, 70, 72, 95, 130, 135, 167, 176, 193, 211, 212, 226, 230, 310, 317, 327, 329], "permittivity_that_each_adds": null, "other_optical_frequencies_cm-1": [-83, 66, 69, 74, 81, 114, 187, 197, 211, 228, 232, 233, 245, 249, 251, 293, 299, 305, 336], "highest_polar_longitudinal_frequency_cm-1": 333}, "structure": {"cell": {"a": 7.584, "b": 7.677, "c": 10.659}, "sites": [["Ag", "4e", 0, 0.25, 0.6339], ["Sn", "4a", 0, 0, 0], ["As", "4c", 0.25, 0.25, 0.25], ["S", "8h", 0, 0.0196, 0.2384], ["S", "8i", 0.2315, 0.25, 0.0051]], "relaxed_in": "r²SCAN", "starting_structure": "a calculated one from the Alexandria database"}, "ground_state": {"method": "r²SCAN", "program": "dft", "energy_above_hull_meV_per_atom": 53, "magnetic_order": "none"}, "notes_on_the_results": {"notes": ["The least direct gap is only 0.92 eV in r²SCAN, whose gaps are usually too narrow, so the electronic permittivity and the figures that grow with it may be too large. In our tests r²SCAN's ε∞ was 7% above measurement in GaAs, but 29% in Cu₂O, whose band edge has d states.", "The static permittivity is too unsure to count as a result. A vibration at Γ is imaginary, at 83i cm⁻¹, so in r²SCAN the crystal would distort, unless zero-point motion or heat holds it. The ions' response holds only at a minimum. Moving the atoms along the vibration at 83i cm⁻¹ would lower the space group to I2_12_12_1. From the electrons and the real vibrations alone, the static permittivity would be 23.9 along a, 17.2 along b and 32.1 along c, with a mean of 24.4. That leaves out a polar vibration that came out imaginary or at zero, so a real crystal's value may be far higher for a field along that vibration's dipole.", "The lowest optical vibration's kinetic energy is 57% As and 42% S, and the highest one's 100% S.", "By site, the lowest vibration's kinetic energy is 57% As and 42% S1.", "The structure's symmetry forbids piezoelectricity."]}, "run_times": {"this_property": ["r²SCAN DFPT Γ-point phonons, permittivity and Born charges with their ground state (14 atoms, 4×4×4 k-mesh, further k-points of its own for the field's response): 47 s on 16 vCPUs (AMD EPYC)."]}}